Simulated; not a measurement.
{"film": "PtSi", "face": "PtSi(011)", "precursor": "PtCl2(CO)2", "co_reactants": ["SiH4"], "about": "A calculated cycle of thermal atomic layer deposition (ALD), in growth on one face of the film itself, so it says nothing of nucleation on another material. Its values are calculated, and use a measurement only where they say so. The precursor and the process may never have been tried, and volatility wasn't calculated. * marks an adsorbed species, (g) a gas and (s) a solid. Formulas show which atoms are joined, and no multiple bonds.", "caveat": "In rev-vdW-DF2's tests of this slab with Cl, CO and an adatom, a finer k-mesh than the energies' moved an energy of adsorption by up to 0.02 eV (1.4%), and more held layers by 0.11 eV (9.7%), where the percentages are of those energies' mean size.", "series": ["Thermal ALD on PtSi(011) with SiH4, in which the metal's precursor changes", "Thermal ALD on PtSi(011) from PtCl2(CO)2, in which the co-reactant changes", "Thermal ALD from PtCl2(CO)2 and SiH4, in which the film or its face changes"], "conditions": "PtCl2(CO)2 at 10 Pa for 2 s, then SiH4 at 100 Pa for 10 s, each followed by 5 s in vacuum.", "method": {"slab": "The slab was cut from the crystal at rev-vdW-DF2's lattice (a = 5.657, b = 3.626, c = 5.967 Å), and is 8.2 Å thick, with its lowest 50% of atoms held and Si outermost. In rev-vdW-DF2 it had the lowest surface energy of 37 endings of 9 low-index faces that aren't polar, each in its smallest cell, at chemical potentials midway between those of the film's equilibria with its two neighbouring solids.", "dft": "Plane-wave PAW DFT in our DFT code. Each adsorbed fragment and each step was calculated alone on a slab about 11 to 14 Å wide. Learned potentials proposed poses and paths, and rev-vdW-DF2 gave the structures and the adsorbates' harmonic vibrations. r²SCAN+rVV10, optB88-vdW and RPBE are single points on those. optB88-vdW is close kin to rev-vdW-DF2, so their agreement shows little. RPBE has no dispersion, and can leave a molecule unbound on those structures, which acts as a false barrier to its landing, so its kinetics means little for bulky precursors.", "network": "The steps were listed by rule: the loss of each ligand, the scissions of small fragments, chosen transfers of H and of ligands, and the ways to volatile products. A step outside that list may be faster. A metal complex or silane that any of our cycles doses is taken only in the pose in which it lands, even where a step makes it on the face. Some have a form that is lower by 0.2 to about 2 eV, so such a step can be far too slow. No step here joins C* to C2*, which can matter. ", "rates": "Harmonic transition-state theory, on the adsorbates' own modes less a saddle's lowest, with those under 50 cm⁻¹ raised to that, and ideal gases with their full entropy. There's no tunnelling, and equivalent paths count once. Diffusion and a molecule's landing in its adsorbed state are assumed to have no barrier. An atom joins or leaves a solid, with no barrier, as a bare adatom. On a flat face a lone one usually lies well above the solid, so the last ligand may leave more easily at a real step or island. A metal atom can also do so with one of the face's O, as at a kink, and in a further run with one halogen. Either can give etching, which may or may not be real. Where DFT's layers of a compound film's own elements, or of Al or Zn, gather into islands, atoms also pass straight between those and the solids, which can speed etching as well as growth, though a step's values are a lone adatom's. Other atoms first have to leave theirs.", "simulation": "Our own mean-field rate equations, with 15 sites a nm² and nothing fitted to measurements, ran from the clean face for up to 100 cycles. Residues can go on building up for thousands, so even a growth that isn't marked as still changing may later fall, or stop. By-products never return, one with a metal, Si or B but no C or H leaves no faster than its vapour pressure in that functional allows (where it isn't also a reactant, and the calculated solids and 100 Pa of O2 can make it up; RPBE's is often many powers of ten above the others', and can give false etching), and the face keeps its structure. In a cycle, residues stay on top and block the face, and a solid that their chemical potentials favour is only noted. The precursor was also run by itself, on the steps that all its cycles on this face share, and once more with its metal's carbides, nitrides, oxides and phosphides free to grow and one atomic layer of the film within reach. Any carbon of its own can also become graphite, with no barrier, in a third such run, and in no other. In those three its own O, and its N except on a nitride, are crowded as its other fragments are. No other solid has a surface of its own, so the model can miss the growth of an oxide that ends a real window. The cycles ended sooner only where they repeated exactly, or were very slow to integrate. Any others are marked as still changing if their deposit varied by over 5% plus 0.005 atoms a nm² in the last 30, unless they swing. A swing's mean can depend on the time steps. The metal and each calculated compound of the film's two elements can grow, with no barrier to nucleation or to mixing, though a bare metal atom reaches a compound only through its pure solid, and one atomic layer of the earlier film can react in each cycle, or in the whole of a reactant's run by itself. Many windows rest on that depth. Pt2Si3 is left out, as it's unstable to PtSi and Si at 300 °C in all four functionals. Si or B that nothing takes up stays adsorbed, so its dose limits itself by assumption. Bare foreign adatoms that are under 1e-20 a site name no solid, unless the face also holds islands of them, or bare carbon chains. A gas whose solids weren't calculated is assumed to have another halide's vapour pressure: PtCl2 takes PtI2's. In rev-vdW-DF2 at 300 °C, 37 pairs of one metal's like chlorides, bromides and iodides, of which at least one was under 100 Pa, differed by a mean 0.8 powers of ten (6% of the free energy of vaporisation), and Mo's and Rh's fluorides by up to 4.", "crowding": "A fragment's binding weakens as in DFT's layers of it, or of one with the same two or more atoms other than H, and steeply beyond the densest, which a small cell can make too sharp for a large ligand. Any other, and NH3, is raised by the layer's spreading pressure times its van der Waals footprint, and if it's volatile by at most its binding. Any attraction in DFT's layers is left out, unless single atoms gather into islands. A gas with a calculated vapour pressure counts as volatile above 1e-4 Pa, a sharp switch that can itself start or stop the growth. Only this cycle's own layers lend their curves, so another cycle on this face may crowd the same fragment differently. A molecule that may lie on top of the layer takes almost no room, so one that evaporates slowly can pile up past a layer. A metal complex's saddle is raised as its reactants are, and any other by the mean of its two sides. There are no hydrogen bonds between unlike species, so NH3 and H2O are hindered too much. In 5678 of our rev-vdW-DF2 calculations of a fragment or a saddle in a layer of another, made after this rule was chosen, the mean rise was 0.52 eV, and 0.80 eV by this rule, whose mean error was 0.50 eV (77% of the rises' mean size). 40% of those layers were of O, CO, Cl or F, and 75% on pure metals. A full layer can jam, since a step's products need their whole size in it, which can give a false lack of growth. Growth can be very sensitive to those sizes: making one residue 7% smaller cut one cycle's a hundredfold, and giving fragments that differ only in H their own sizes, in place of one, moved some onsets by over 200 K, in several functionals alike. The model also assumes that H crowds only H, that bare metal atoms crowd only each other, that a co-reactant's own O, N, halogen, Si, B, Al or Zn species crowd only each other (but for O beside a halide or oxide precursor), and that all the rest crowd each other. In DFT's layers those groups do crowd each other. The assumption stands in for a real layer's defects and for reactions on top of it, so the groups' amounts can add up to more than a real face holds. One further run has a single group."}, "checks_against_measurements": ["This model missed our pass mark against published processes (70% of each outcome right, and temperatures within 50 K, better than guessing their median and 75% in order). So did an earlier version, whose cases guided its changes. It ran at its own doses, on flat faces, and is fitted to no case, but wasn't built blind to any. Growth counted, self-limited or not, at any temperature that the paper tried, unless one foreign solid stayed favoured. The figures are rev-vdW-DF2's. Its new cases are too few for a pass. Of 6 processes that grew the metal, it grew it in 3, but all of those are just old cases with one more dose. In 6 that grew an oxide or a nitride, it grew no metal, but nothing else either. For 7 precursors, its temperatures of decomposition were a mean 219 K from the published ones (42% of the absolute temperature; +162 K with its sign), or 120 K (23%; +40 K) if their carbon can become graphite, against 85 K for guessing their median. Many of the published ones are only upper bounds, and one is disputed. On the old cases, which are no test of the changes, it grew the metal in 19 of the 24 that did (RPBE in 4, and rev-vdW-DF2 in 2 if every adsorbate crowds every other), and wrongly in 3 of the 11 that didn't. It was off by 78 K (16%; +58 K) in 18 lowest reported temperatures of growth, against 47 K for guessing, and by 267 K (50%; +255 K) in 8 of decomposition, or 126 K (24%; +37 K) with graphite, against 86 K. Temperatures outside 50 to 650 °C count as those ends, and without graphite 9 of the 15 precursors didn't decompose below 650 °C. Most of the processes that grew the metal burn the ligands of Ru, Rh or Ir, and none confirms the model's growth from a chloride, or of a silicide or an aluminide.", "Against the tabulated enthalpies of 26 whole reactions of 12 precursors (halides, carbonyls and RuO₄), for each molecule of precursor, the mean absolute error was 1.57 eV (47% of the mean size) in rev-vdW-DF2, 1.59 (47%) in r²SCAN+rVV10, 1.94 (57%) in optB88-vdW and 1.76 (52%) in RPBE. Every one was too far uphill in every method, so the methods' spread doesn't show this error. VASP repeated three of them in all but RPBE, and was a further 0.05 to 0.36 eV uphill (2% to 13% of the error). In rev-vdW-DF2, 93 differences between them of over 0.3 eV (5.1 on average) were 15% off, and 95% had the right sign. So rev-vdW-DF2 missed our pass mark (0.5 eV and 15%). For 3 that burn two precursors' ligands, the mean absolute error was 5.53 eV (8.9% of the mean size) in rev-vdW-DF2, 4.46 (7.1%) in r²SCAN+rVV10, 5.67 (9.1%) in optB88-vdW and 4.88 (7.8%) in RPBE. So rev-vdW-DF2 missed our pass mark (the same).", "Against 15 barriers of small molecules on Ru, Rh, Ir and NiAl, derived from measurements (three are those of functionals that match molecular beams, one of them RPBE), the mean absolute error was 0.41 eV (46% of the mean size) in rev-vdW-DF2, 0.50 (55%) in r²SCAN+rVV10, 0.35 (39%) in optB88-vdW and 0.16 (18%) in RPBE. On average rev-vdW-DF2 put the 7 from the gas 0.56 eV (77%) too low, the 5 splittings on the surface 0.29 eV (31%) too low and the 3 recombinations 0.28 eV (22%) too high. In rev-vdW-DF2, 29 differences between them of over 0.2 eV (0.87 on average) were 58% off, and 86% had the right sign. So rev-vdW-DF2 missed our pass mark (0.2 eV and 25%, with differences under 50% off and 85% right in sign). RPBE met it. Trends between faces are barely tested. No measured case had a halogen, a precursor or a large ligand, or was on Mo or a silicide.", "Against 9 binding energies of H, O and small molecules on Ru, Rh and Ir, derived from measurements, the mean absolute error was 0.33 eV (29% of the mean size) in rev-vdW-DF2, 0.49 (43%) in r²SCAN+rVV10, 0.33 (29%) in optB88-vdW and 0.29 (25%) in RPBE. In rev-vdW-DF2, all of them were too strong. RPBE's error is mostly that of NH₃ and two alkanes, which it binds too weakly or not at all. In rev-vdW-DF2, 7 differences between them of over 0.2 eV (0.61 on average) were 25% off, and 100% had the right sign. So rev-vdW-DF2 missed our pass mark (0.2 eV and 25%, with differences under 50% off and 85% right in sign). Trends between faces are barely tested. No measured case had a halogen, a precursor or a large ligand, or was on Mo or a compound."], "this_network": {"fragments": 59, "steps": {"with a saddle": 87, "with no saddle on their lowest proposed path": 4, "with an estimated top": 3, "dropped, since a fragment of theirs falls apart by itself": 2}, "layers": 16}, "how_steps_are_given": "Each functional's list is the reaction energy and the barrier (electronic, in eV), and log10 of the rate constant per second at 200, 300 and 400 °C. All are for the bare face, and count from reactants that lie apart, so crowding changes them. A rate is the constant times each reactant's coverage, and a landing's is for one site at its dose's pressure. The bonds and the prefactor are rev-vdW-DF2's, and the prefactor goes with the electronic barrier at 300 °C. The lists of fastest steps rank only scissions, chosen transfers and desorption, and not additions or most other reverse steps, which may be faster.", "cycle": {"simulation": "rev-vdW-DF2's at 350 °C", "outcome": "self-limited growth; a dose converts or removes nearly all of the main solid within reach, so the amounts may depend on that assumed depth", "its last cycle's balance for each Pt atom, to two figures, without traces but with side reactions, which an endless supply of gas can make huge": "PtCl2(CO)2(g) + 1.8 SiH4(g) → PtSi(s) + 0.17 SiCl4(g) + 0.64 SiCl2(g) + 2 CO(g) + 3.6 H2(g)", "route": "One closed route along that cycle's net flows, for one unit of PtSi. Others run beside it, so its net reaction needn't be the balance.", "net": {"reaction": "PtCl2(CO)2(g) + 2 SiH4(g) → PtSi(s) + SiCl2(g) + 2 CO(g) + 4 H2(g)", "electronic energy, and free energy at 200, 300 and 400 °C with each gas at 1 bar, in eV": {"rev-vdW-DF2": [-0.57, -3.22, -3.71, -4.21], "r²SCAN+rVV10": [-0.29, -2.93, -3.43, -3.93], "optB88-vdW": [-0.45, -3.09, -3.59, -4.09], "RPBE": [-0.13, -2.78, -3.28, -3.78]}, "agreement": "The functionals agree on the sign at 300 °C, where they differ by up to 0.43 eV, or 12% of its mean size.", "by_other_methods": {"about": "Enthalpy at 298 K, partly from measurement. The gases and the solid's free atoms are in each method, in Gaussians, with rev-vdW-DF2's vibrations. The atoms condense by their elements' measured enthalpies of sublimation (CRC Handbook, 2000), and a compound forms from its elements in rev-vdW-DF2. It has no spin–orbit coupling, whose lowering of a heavy atom would put deposition further downhill. No rate or simulation uses it. Against the tabulated enthalpies of 12 reductions of gaseous halides and oxides by H₂, the mean absolute error was 0.46 eV (20% of the mean size) in ωB97M-V, 0.55 (23%) in ωB97M(2) and 0.35 (15%) in CCSD(T). So ωB97M-V missed our pass mark (0.5 eV and 15%). On the 26 reactions by which the slabs' methods were checked, the mean absolute error was 0.72 eV (21% of the mean size) in ωB97M-V, 0.85 (25%) in ωB97M(2) and 0.32 (9.4%) in CCSD(T). On the 3 that burn ligands, the mean absolute error was 1.68 eV (2.7% of the mean size) in ωB97M-V, 1.68 (2.7%) in ωB97M(2) and 0.32 (2.1%) in CCSD(T) (on the 1 that gave a value). No scored case had Rh or Ir.", "enthalpy_at_25_°C_eV": {"CCSD(T)": -1.43, "ωB97M-V": -1.71, "ωB97M(2)": -1.13}}}, "doses": [{"dose": "PtCl2(CO)2", "sum": "PtCl2(CO)2(g) + Si* → Pt* + SiCl2(g) + 2 CO(g)", "steps": [{"step": "PtCl2(CO)2(g) → PtCl2(CO)2*", "rev-vdW-DF2": [-1.77, 0.0, 3.7, 3.6, 3.6], "r²SCAN+rVV10": [-2.07, 0.0, 3.7, 3.6, 3.6], "optB88-vdW": [-1.81, 0.0, 3.7, 3.6, 3.6], "RPBE": [-0.18, 0.0, 1.0, 0.9, 0.8]}, {"step": "PtCl2(CO)2* → Pt(CO)2* + 2 Cl*, with no saddle by assumption", "note": "Many starts of PtCl2(CO)2* fell apart as they relaxed on the learned potential PET-MAD, so the simulation lets it split and rejoin with no saddle, beside any path that has one. DFT didn't test that.", "reaction_energy_eV": {"rev-vdW-DF2": -2.69, "r²SCAN+rVV10": -3.08, "optB88-vdW": -2.63, "RPBE": -3.33}}, {"step": "Pt(CO)2* → Pt(CO)* + CO*", "rev-vdW-DF2": [0.31, 0.62, 5.8, 6.9, 7.7], "r²SCAN+rVV10": [0.28, 0.75, 4.4, 5.8, 6.7], "optB88-vdW": [0.3, 0.6, 6.0, 7.1, 7.9], "RPBE": [0.2, 0.75, 4.4, 5.8, 6.7], "bonds_at_the_saddle": "Pt–C 2.75 Å", "log10_prefactor": 12.4}, {"step": "Pt(CO)* → Pt* + CO*", "rev-vdW-DF2": [1.42, 1.52, -3.3, -0.5, 1.4], "r²SCAN+rVV10": [1.51, 1.63, -4.5, -1.5, 0.6], "optB88-vdW": [1.4, 1.51, -3.3, -0.5, 1.4], "RPBE": [1.72, 1.84, -6.7, -3.4, -1.0], "bonds_at_the_saddle": "Pt–C 2.82 Å", "log10_prefactor": 12.8}, {"step": "CO* → CO(g)", "times": "2", "rev-vdW-DF2": [0.64, 0.64, 9.2, 10.2, 10.9], "r²SCAN+rVV10": [0.78, 0.78, 7.7, 9.0, 9.9], "optB88-vdW": [0.61, 0.61, 9.5, 10.5, 11.1], "RPBE": [0.34, 0.34, 12.4, 12.8, 13.1], "log10_prefactor": 15.9}, {"step": "Cl* + Si* → SiCl*", "rev-vdW-DF2": [0.25, 0.6, 6.0, 7.1, 7.9], "r²SCAN+rVV10": [0.47, 0.91, 2.8, 4.4, 5.6], "optB88-vdW": [0.22, 0.58, 6.2, 7.3, 8.1], "RPBE": [0.34, 0.79, 4.0, 5.5, 6.5], "bonds_at_the_saddle": "Si–Cl 2.35 Å", "log10_prefactor": 12.4}, {"step": "SiCl* + Cl* → SiCl2*", "rev-vdW-DF2": [0.47, 0.84, 3.8, 5.4, 6.5], "r²SCAN+rVV10": [0.6, 0.95, 2.7, 4.4, 5.6], "optB88-vdW": [0.43, 0.85, 3.8, 5.3, 6.4], "RPBE": [0.52, 0.99, 2.2, 4.0, 5.3], "bonds_at_the_saddle": "Si–Cl 3.04 Å", "log10_prefactor": 12.8}, {"step": "SiCl2* → SiCl2(g)", "rev-vdW-DF2": [2.11, 2.11, -4.5, -0.8, 1.8], "r²SCAN+rVV10": [2.44, 2.44, -7.9, -3.6, -0.6], "optB88-vdW": [2.11, 2.11, -4.5, -0.8, 1.8], "RPBE": [1.39, 1.39, 3.2, 5.6, 7.2], "log10_prefactor": 17.8}]}, {"dose": "SiH4", "sum": "Pt* + 2 SiH4(g) → PtSi(s) + 4 H2(g) + Si*", "steps": [{"step": "SiH4(g) → SiH4*", "times": "2", "rev-vdW-DF2": [-0.22, 0.0, 5.2, 5.1, 5.1], "r²SCAN+rVV10": [-0.24, 0.0, 5.2, 5.1, 5.1], "optB88-vdW": [-0.28, 0.0, 5.2, 5.1, 5.1], "RPBE": [0.13, 0.13, 2.7, 3.2, 3.6]}, {"step": "SiH4* → SiH3* + H*", "times": "2", "rev-vdW-DF2": [-1.32, 0.4, 7.7, 8.3, 8.8], "r²SCAN+rVV10": [-1.63, 0.3, 8.7, 9.2, 9.5], "optB88-vdW": [-1.26, 0.49, 6.7, 7.6, 8.1], "RPBE": [-1.31, 0.53, 6.3, 7.2, 7.8], "bonds_at_the_saddle": "Si–H 1.69 Å", "log10_prefactor": 11.8}, {"step": "SiH3* → SiH2* + H*", "times": "2", "rev-vdW-DF2": [-0.28, 0.72, 4.3, 5.6, 6.5], "r²SCAN+rVV10": [-0.41, 0.74, 4.1, 5.4, 6.3], "optB88-vdW": [-0.21, 0.81, 3.4, 4.8, 5.8], "RPBE": [-0.11, 0.95, 1.8, 3.5, 4.7], "bonds_at_the_saddle": "Si–H 1.77 Å", "log10_prefactor": 11.9}, {"step": "SiH2* → SiH* + H*", "times": "2", "rev-vdW-DF2": [-0.39, 0.61, 7.3, 8.3, 9.0], "r²SCAN+rVV10": [-0.42, 0.65, 6.9, 8.0, 8.7], "optB88-vdW": [-0.35, 0.68, 6.6, 7.7, 8.5], "RPBE": [-0.4, 0.62, 7.3, 8.3, 9.0], "bonds_at_the_saddle": "Si–H 1.89 Å", "log10_prefactor": 13.7}, {"step": "SiH* → Si* + H*", "times": "2", "rev-vdW-DF2": [-0.32, 0.44, 9.1, 9.8, 10.3], "r²SCAN+rVV10": [-0.53, 0.49, 8.6, 9.4, 9.9], "optB88-vdW": [-0.29, 0.46, 8.8, 9.6, 10.1], "RPBE": [-0.44, 0.46, 8.8, 9.6, 10.1], "bonds_at_the_saddle": "Si–H 1.93 Å", "log10_prefactor": 13.6}, {"step": "2 H* → H2*", "times": "4", "rev-vdW-DF2": [1.23, 1.66, -3.5, -0.6, 1.4], "r²SCAN+rVV10": [1.59, 1.9, -6.1, -2.7, -0.3], "optB88-vdW": [1.2, 1.7, -4.0, -1.0, 1.1], "RPBE": [1.2, 1.7, -3.9, -0.9, 1.2], "bonds_at_the_saddle": "H–H 0.98 Å", "log10_prefactor": 14.0}, {"step": "H2* → H2(g)", "times": "4", "rev-vdW-DF2": [0.05, 0.05, 11.8, 11.7, 11.6], "r²SCAN+rVV10": [0.05, 0.05, 11.8, 11.8, 11.7], "optB88-vdW": [0.07, 0.07, 11.6, 11.5, 11.5], "RPBE": [-0.01, 0.0, 12.4, 12.3, 12.1], "log10_prefactor": 12.2}, {"step": "Pt* → Pt(s)", "reaction_energy_eV": {"rev-vdW-DF2": -0.51, "r²SCAN+rVV10": -0.51, "optB88-vdW": -0.49, "RPBE": -0.42}}, {"step": "Pt(s) + Si* → PtSi(s)", "reaction_energy_eV": {"rev-vdW-DF2": -1.54, "r²SCAN+rVV10": -1.6, "optB88-vdW": -1.52, "RPBE": -1.53}}]}]}, "competing_reactions": {"fastest_steps_of_each_reactant_and_ligand": {"PtCl2(CO)2*": [{"step": "PtCl2(CO)2* → PtCl(CO)2* + Cl*", "note": "Its lowest proposed path had no saddle. Any further barrier is the height of a pose on that path over the lowest one.", "rev-vdW-DF2": [-1.25, 0.0, 13.0, 13.1, 13.1], "r²SCAN+rVV10": [-1.48, 0.0, 13.0, 13.1, 13.1], "optB88-vdW": [-1.25, 0.0, 13.0, 13.1, 13.1], "RPBE": [-1.7, 0.0, 13.0, 13.1, 13.1], "log10_prefactor": 13.1}, {"step": "PtCl2(CO)2* → Pt(CO)2* + 2 Cl*, with no saddle by assumption", "values": "as above"}, {"step": "PtCl2(CO)2* → PtCl2(CO)* + CO*", "note": "Its top isn't a converged saddle, but is held where a learned potential's was.", "rev-vdW-DF2": [-0.44, 11.3, 11.6, 11.8], "r²SCAN+rVV10": [-0.62, 0.07, 12.2, 12.3, 12.4], "optB88-vdW": [-0.46, 0.09, 11.9, 12.1, 12.2], "RPBE": [-1.12, 0.0, 13.0, 13.1, 13.1], "log10_prefactor": 12.9}, {"step": "PtCl2(CO)2* → PtCl2(CO)2(g)", "rev-vdW-DF2": [1.77, 1.77, -1.2, 1.9, 4.1], "r²SCAN+rVV10": [2.07, 2.07, -4.4, -0.7, 1.8], "optB88-vdW": [1.81, 1.81, -1.7, 1.5, 3.8], "RPBE": [0.18, 0.18, 13.0, 13.1, 13.1], "log10_prefactor": 17.4}], "SiH4*": [{"step": "SiH4* → SiH4(g)", "rev-vdW-DF2": [0.22, 0.22, 11.7, 12.0, 12.1], "r²SCAN+rVV10": [0.24, 0.24, 11.6, 11.8, 11.9], "optB88-vdW": [0.28, 0.28, 11.1, 11.4, 11.6], "RPBE": [-0.13, 0.0, 13.0, 13.1, 13.1], "log10_prefactor": 13.9}, {"step": "SiH4* → SiH3* + H*", "values": "as above"}, {"step": "SiH4* + Cl* → SiH3* + HCl*", "rev-vdW-DF2": [0.62, 1.39, -2.2, 0.2, 1.9], "r²SCAN+rVV10": [0.66, 1.39, -2.1, 0.3, 2.0], "optB88-vdW": [0.67, 1.54, -3.8, -1.1, 0.8], "RPBE": [0.62, 1.52, -3.5, -0.9, 1.0], "bonds_at_the_saddle": "Si–H 1.99 Å, H–Cl 1.60 Å", "log10_prefactor": 12.5}], "CO*": [{"step": "CO* → CO(g)", "values": "as above"}, {"step": "CO* → C* + O*", "rev-vdW-DF2": [0.87, 2.24, -11.6, -7.5, -4.7], "r²SCAN+rVV10": [0.71, 2.41, -13.4, -9.0, -6.0], "optB88-vdW": [0.82, 2.19, -11.1, -7.1, -4.3], "RPBE": [1.08, 2.52, -14.6, -10.0, -6.7], "bonds_at_the_saddle": "C–O 2.20 Å", "log10_prefactor": 12.2}]}, "the_precursor_alone": {"about": "One dose and purge of the precursor on the clean face at 400 °C, in rev-vdW-DF2's simulation.", "gases_given_off_less_taken_up_per_nm2": {"CO(g)": 18, "PtCl2(CO)2(g)": -8.9, "SiCl4(g)": 3.1, "SiCl2(g)": 0.16, "Cl2(g)": 0.02}, "left_on_each_nm2": {"Pt*": 7.8, "Cl*": 5.1}, "one_of_its_routes": "PtCl2(CO)2(g) → Pt* + 2 CO(g) + 2 Cl*", "steps": [{"step": "PtCl2(CO)2(g) → PtCl2(CO)2*", "values": "as above"}, {"step": "PtCl2(CO)2* → Pt(CO)2* + 2 Cl*, with no saddle by assumption", "values": "as above"}, {"step": "Pt(CO)2* → Pt(CO)* + CO*", "values": "as above"}, {"step": "Pt(CO)* → Pt* + CO*", "values": "as above"}, {"step": "CO* → CO(g)", "times": "2", "values": "as above"}]}, "by_thermodynamics": {"about": "Each reactant's most favourable overall reaction by itself or with the film, whatever its rate, among the calculated solids and this network's gases, by rev-vdW-DF2's free energy at 300 °C.", "PtCl2(CO)2": {"reaction": "4 PtSi(s) + PtCl2(CO)2(g) → 5/2 Pt2Si(s) + SiO2(s) + 2 C(s) + 1/2 SiCl4(g)", "electronic energy, and free energy at 200, 300 and 400 °C with each gas at 1 bar, in eV": {"rev-vdW-DF2": [-7.6, -6.58, -6.39, -6.19], "r²SCAN+rVV10": [-8.56, -7.54, -7.35, -7.15], "optB88-vdW": [-7.96, -6.94, -6.74, -6.54], "RPBE": [-6.26, -5.24, -5.05, -4.85]}, "agreement": "The functionals agree on the sign at 300 °C, where they differ by up to 2.30 eV, or 36% of its mean size."}, "SiH4": {"reaction": "SiH4(g) → Si(s) + 2 H2(g)", "electronic energy, and free energy at 200, 300 and 400 °C with each gas at 1 bar, in eV": {"rev-vdW-DF2": [-0.24, -0.74, -0.84, -0.94], "r²SCAN+rVV10": [-0.18, -0.69, -0.78, -0.88], "optB88-vdW": [-0.2, -0.7, -0.8, -0.9], "RPBE": [0.0, -0.51, -0.6, -0.7]}, "agreement": "The functionals agree on the sign at 300 °C, where they differ by up to 0.24 eV, or 32% of its mean size."}}, "decomposition_in_the_gas": {"method": "Single points in Gaussian bases in our DFT code, on PBE0-D3(BJ) structures, for the single steps that a search with the learned potential OrbMol-v2 found likeliest. Saddles have transition-state theory's rates, and bonds that break without one a ceiling, from rejoining at every collision. The rates are for 10 Pa of the vapour in 100 Pa of N2, and are forward ones alone, so less is lost where the products rejoin. Surfaces, chains and routes of several steps aren't counted, and can be far faster. Against 5 measured rates of silanes' and aluminium alkyls' eliminations at high pressure, the rates were off by a mean factor of 18.1 in ωB97M-V, 19.8 in PBE0-D3(BJ) and 86.0 in r²SCAN-D4. As free-energy barriers, in ωB97M-V, 8 differences between them of over 0.2 eV (0.68 on average) were 29% off, and 100% had the right sign. So ωB97M-V missed our pass mark (tenfold, with differences under 50% off and 85% right in sign). No transition metal's rate was checked, nor the slowing at low pressure. These rates aren't in the simulation.", "PtCl2(CO)2": {"fastest_at_400_°C": "PtCl2(CO)2 → PtCl2(CO) + CO", "log10 of a ceiling on the calculated channels' forward rate per second at 200, 300 and 400 °C": {"ωB97M-V": [-1.7, 0.8, 2.4], "PBE0-D3(BJ)": [-3.1, -0.3, 1.5], "r²SCAN-D4": [-3.8, -0.8, 1.1], "ωB97M(2)": [-2.8, 0.0, 1.8], "CCSD(T)": [-2.1, 0.5, 2.2]}}, "SiH4": {"fastest_at_400_°C": "SiH4 → SiH2 + H2", "doubts": ["This molecule is one of the check's. At 837 °C and high pressure, ωB97M-V's rate for single molecules is 7.4 times too slow."], "log10 of the calculated channels' forward rate per second at 200, 300 and 400 °C": {"ωB97M-V": [-13.9, -9.4, -6.3], "PBE0-D3(BJ)": [-14.8, -10.2, -6.9], "r²SCAN-D4": [-15.2, -10.5, -7.2], "ωB97M(2)": [-14.9, -10.2, -7.0], "CCSD(T)": [-14.4, -9.8, -6.7]}}}}, "simulated_growth": {"about": "Simulated every 25 °C. Growth is the metal's atoms a nm² in the last cycle, and counts from 0.15. It's unlimited, as in chemical vapour deposition, if it's over 30 or if a dose of the precursor by itself still deposits over a quarter as much after 200 to 1,900 s of it, on the shared steps, which lack any traps or routes that this cycle's add. That deposit may then still be changing, by tenfold or more. What one reactant deposits otherwise is named at about that share, and etching is a net loss of the metal. Such rates assume an endless supply of gas. Self-limited growth needn't be saturated, since the cycle may clear the residues that stop a reactant by itself. A window is where growth is self-limited, the metal's share of the deposit is within 9 at.% of the film's, the precursor doesn't go on depositing with its residues, and no foreign solid is named. One is named only if it's favoured at the end of every dose (in unlimited growth, of the precursor's), among the elements and the incomplete set of compounds, nearly all binary, that were calculated. The face also has to hold over one atom a nm² of each of its foreign elements, even if only in whole ligands, so a solid may be favoured within a window too. Of several, the one that gains most for each of its atoms is named, though another may be more stable. Where the cycles swing, and no solid passes that test in all of them, one that passes it in over half of them is named. All four functionals put every checked deposition from a halide, a carbonyl or RuO4 too far uphill, by about half of its enthalpy's mean size, so a lack of growth, or etching, may be false even where they agree.", "doubt": "At 425 °C in RPBE the deposit's ratio of Si to Pt is over an eighth off 1, so some or all of it is another silicide or the metal, though it counts as PtSi. Any metal from the precursor by itself grows at this compound face's rates, though it would soon cover the face, so such growth may be false. The precursor's carbon has no sink in the model's main runs, so any that stays shuts the face, and limits the growth by assumption. A lack of deposition by the precursor alone, or a window's upper end, is therefore no sign that it's stable. In the other limit, if its carbon can also become graphite with no barrier, which may be too easy, the precursor alone first goes on depositing at 450 °C in rev-vdW-DF2. Only bare C atoms and chains become graphite, so any other fragments can jam the face, and delay that by over 100 K. In rev-vdW-DF2 at 300 to 400 °C a dose converts or removes nearly all of the main solid in the one layer within reach, so with a deeper reach it might go on. Near or below the simulated amounts of Pt* and Si*, DFT's layers rebuild the face or react, so their saturation is unsure, and a real face may go on reacting.", "rev-vdW-DF2": {"°C": [100, 150, 200, 250, 300, 350, 400], "Pt in a cycle": [0, 0, 0.062, 1.8, 9.6, 18, 18], "Si in a cycle": [0, 0, 0.062, 1.8, 9.6, 18, 18], "Pt from the precursor alone, with no sink for its carbon": [0, 0, 0, 0, 0, 0, 0.042], "Pt from the precursor alone, if its residues can form solids, and its carbon graphite, with no barrier": [0, 0, 0, 0, 0, 0, 0.042], "still_changing_in_the_last_cycle": "125 °C", "C left in broken ligands by its first dose": [0, 0, 0, 0, 0, 0, 0], "at_200_°C_where_the_cycles_give_no_growth": {"left_on_each_nm2": {"Si*": 9.6, "Pt(CO)*": 6.0, "H*": 5.0, "SiCl*": 0.48}}}, "r²SCAN+rVV10": {"°C": [100, 150, 200, 250, 300, 350, 400], "Pt in a cycle": [0, 0, 0, 0.17, 3.0, 11, 18], "Si in a cycle": [0, 0, 0, 0.17, 3.0, 11, 18], "Pt from the precursor alone, with no sink for its carbon": [0, 0, 0, 0, 0, 0, 0], "Pt from the precursor alone, if its residues can form solids, and its carbon graphite, with no barrier": [0, 0, 0, 0, 0, 0, 0], "still_changing_in_the_last_cycle": "175 °C", "C left in broken ligands by its first dose": [0, 0, 0, 0, 0, 0, 0], "at_225_°C_where_the_cycles_give_no_growth": {"left_on_each_nm2": {"Si*": 11, "Pt(CO)*": 6.1, "H*": 5.1, "SiCl*": 1.8}}}, "optB88-vdW": {"°C": [100, 150, 200, 250, 300, 350, 400], "Pt in a cycle": [0, 0, 0.068, 2.0, 9.9, 16, 17], "Si in a cycle": [0, 0.028, 0.068, 2.0, 9.9, 16, 17], "Pt from the precursor alone, with no sink for its carbon": [0, 0, 0, 0, 0, -0.011, 0.03], "Pt from the precursor alone, if its residues can form solids, and its carbon graphite, with no barrier": [0, 0, 0, 0, 0, -0.011, 0.03], "still_changing_in_the_last_cycle": "125 °C", "C left in broken ligands by its first dose": [0, 0, 0, 0, 0, 0, 0], "at_200_°C_where_the_cycles_give_no_growth": {"left_on_each_nm2": {"Si*": 8.5, "Pt(CO)*": 6.0, "H*": 5.1, "SiCl*": 1.2}}}, "RPBE": {"°C": [100, 150, 200, 250, 300, 350, 400], "Pt in a cycle": [0, 0, 0, 0, 0.058, 0.69, 1.6], "Si in a cycle": [-0.0085, 0, 0, 0, 0.058, 0.39, 1.1], "Pt from the precursor alone, with no sink for its carbon": [0, 0, 0, 0, 0, 0, 0], "Pt from the precursor alone, if its residues can form solids, and its carbon graphite, with no barrier": [0, 0, 0, 0, 0, 0, 0], "still_changing_in_the_last_cycle": "125 and 250 °C", "where_the_film_loses_almost_only_Si,_which_can't_last": "75 to 100 °C", "where_the_layer_swings_from_cycle_to_cycle_so_that_the_last_ones'_mean_is_given": "450 °C", "C left in broken ligands by its first dose": [0, 0, 0, 0, 0, 0, 0], "at_300_°C_where_the_cycles_give_no_growth": {"left_on_each_nm2": {"Pt(CO)*": 6.0, "Si*": 5.7, "H*": 1.3}, "most_limiting_step": "Pt(CO)* → Pt* + CO*, in the dose and purge of SiH4. Its barrier on the bare face is 1.84 eV. Made ten times faster both ways, it raises the growth a few cycles later from 0.058 to 0.56, the most of 15 tried that pile up no residue. Over the last 20 of 200 more cycles the mean growth is 0.24 with that haste, and 0.058 without. It makes a bare adatom, which real growth may not need."}}, "rev-vdW-DF2, if every adsorbate crowds every other": {"50 to 275 °C": "no growth of PtSi", "325 to 425 °C": "no growth of PtSi", "450 to 525 °C": "unlimited growth, off the film's composition", "550 to 650 °C": "unlimited growth; a dose converts or removes nearly all of the main solid within reach, so the amounts may depend on that assumed depth"}, "rev-vdW-DF2, if a metal atom can join or leave the film with one halogen, as at a kink": {"50 to 175 °C": "no growth of PtSi", "200 °C": "no growth of PtSi, with solid SiO2 favoured", "225 to 275 °C": "self-limited growth, with solid SiO2 favoured", "300 to 550 °C": "self-limited growth; a dose converts or removes nearly all of the main solid within reach, so the amounts may depend on that assumed depth", "575 to 650 °C": "unlimited growth; a dose converts or removes nearly all of the main solid within reach, so the amounts may depend on that assumed depth"}}, "one_simulated_cycle": {"about": "Cycle 7 of rev-vdW-DF2's simulation at 350 °C, on each nm². Only the largest amounts are given.", "doses": [{"dose": "PtCl2(CO)2", "gases_given_off_less_taken_up": {"CO(g)": 37, "PtCl2(CO)2(g)": -18, "SiCl2(g)": 12, "SiCl4(g)": 3.2, "HCl(g)": 0.26, "SiHCl3(g)": 0.052, "H2(g)": 0.031}, "left_after_its_purge": {"Pt*": 9.8, "Cl*": 5.1}, "change_in_solids": {"Pt2Si(s)": 8.0, "PtSi(s)": -7.5, "Pt3Si(s)": 0.047, "Pt(s)": 0.041}}, {"dose": "SiH4", "gases_given_off_less_taken_up": {"H2(g)": 67, "SiH4(g)": -34, "HCl(g)": 0.04, "SiCl2(g)": 0.0071}, "left_after_its_purge": {"Si*": 16, "Cl*": 5.0, "H*": 0.41}, "change_in_solids": {"PtSi(s)": 26, "Pt2Si(s)": -8.0, "Pt3Si(s)": -0.047, "Pt(s)": -0.041}}]}, "simulated_window_up_to_400_°C": {"rev-vdW-DF2": "300 to 400 °C", "r²SCAN+rVV10": "350 to 400 °C", "optB88-vdW": "300 to 400 °C", "RPBE": "325 °C", "agreement": "All have one, but no temperature is in all of them.", "rev-vdW-DF2, if every adsorbate crowds every other": "300 °C", "rev-vdW-DF2, if a metal atom can join or leave the film with one halogen, as at a kink": "300 to 400 °C", "what the precursor's own deposition leaves of each window if its carbon can also become graphite with no barrier": {"rev-vdW-DF2": "300 to 400 °C", "r²SCAN+rVV10": "350 to 400 °C", "optB88-vdW": "300 to 400 °C", "RPBE": "325 °C"}, "self-limited growth, without the window's other conditions": {"rev-vdW-DF2": "225 to 400 °C", "r²SCAN+rVV10": "250 to 400 °C", "optB88-vdW": "225 to 400 °C", "RPBE": "325 to 400 °C"}}}